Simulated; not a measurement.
{"formula": "PrNi", "space_group": "Cmcm", "property": "Bader charges", "method": {"name": "r²SCAN, with Bader's analysis of the density", "program": "our DFT code", "known_error": "In our tests on ten compounds of lanthanides with 4f in the core, our DFT code's charge on the lanthanide was 0.03 to 0.08 e higher than VASP's, and no other element's differed by more."}, "notes": ["A Bader charge is not an oxidation state: in a salt it's usually smaller, and in an alloy it also counts how the atoms share the space.", "Our own script averages the atoms' charges, and gives any maximum of the density on a bond between two like atoms of a non-metal or metalloid to those atoms.", "Electrons between the atoms, as in an electride, count as an atom's unless the density has a maximum there.", "The remaining notes are on the crystal's structure and ground state.", "Pr is calculated as trivalent, with its 4f electrons held in the core, so their moment and levels are left out. Its PAW file is pslibrary's, regenerated with an added f projector that was set by agreement with VASP."], "structure": {"cell": {"a": 3.856, "b": 10.713, "c": 4.311}, "sites": [["Pr", "4c", 0, 0.1369, 0.25], ["Ni", "4c", 0, 0.4322, 0.25]], "relaxed_in": "r²SCAN", "starting_structure": "a measured one from the Crystallography Open Database"}, "values": {"mean_charges_e": {"Pr": 1.18, "Ni": -1.18}, "mean_basin_volumes_Å3": {"Pr": 23.0, "Ni": 21.5}}, "ground_state": {"method": "r²SCAN", "program": "our DFT code", "energy_above_hull_meV_per_atom": 0, "magnetic_order_without_4f_moments": "none"}, "run_times": {"this_property": ["Our DFT code, r²SCAN single point with Bader charges (4 atoms, 2,352 k-points): 35 s on 4 vCPUs (AMD EPYC)."]}}